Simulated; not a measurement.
{"formula": "LaRh3Ga2", "space_group": "P6/mmm", "property": "surface energy and work function", "of": {"face": "(1 0 -1 0)", "termination": "half a plane of LaRh, with Ga at 1.63 Å beneath it as cut"}, "method": {"name": "r²SCAN on a slab", "program": "dft"}, "notes": ["The cut leaves half of one plane on each side, and a face that ends in a whole plane can have very different values.", "The slab is bare and stoichiometric. A learned potential (PET-OMat) chose its cut and starting positions, from which r²SCAN relaxed it."], "caution": "Some of these results are doubtful; see the notes after them.", "structure": {"cell": {"a": 5.654, "c": 3.79}, "sites": [["La", "1a", 0, 0, 0], ["Rh", "3g", 0.5, 0, 0.5], ["Ga", "2c", "1/3", "2/3", 0]], "relaxed_in": "r²SCAN", "starting_structure": "a calculated one from the Materials Project", "slab": {"atoms": 36, "thickness_A": 14.7, "surface_cell": {"a": 6.81, "b": 6.81, "gamma": 67.7}}}, "values": {"surface_energy_J_per_m2": null, "work_function_eV": null}, "ground_state": {"method": "r²SCAN", "program": "dft", "energy_above_hull_meV_per_atom": 0, "magnetic_order": "none"}, "notes_on_the_results": {"notes": ["More than 3.5 Å below the face, neighbouring atoms move 0.5 Å against each other as the slab relaxes, so it may no longer be a piece of this crystal. So its figures are unreliable, and none is given as a value.", "The cut breaks 28.0 La–Rh (3.40 Å), 14.0 La–Ga (3.26 Å), 9.3 Rh–Ga (2.50 Å), 9.3 Rh–Rh (2.83 Å) and 4.7 La–La (3.79 Å) bonds per nm², for the two new faces together."], "on_the_method": {"known_error": "None applies, since it gives no value."}}, "run_times": {"this_property": ["The learned potential PET-OMat, first guess at the structure, which DFT may not use (6 atoms): 6 s on 4 vCPUs (AMD EPYC).", "The learned potential PET-OMat, screening and relaxations of candidate slabs, 4 runs (at most 112 atoms): from 46 s (1 face) to 4.4 min (11 faces) on 16 vCPUs (AMD EPYC), summing to 7.5 min.", "r²SCAN relaxation in a fixed cell, 6 runs (cell with vacuum): from 23 s (24 atoms, 49 k-points, 5 steps) to 3.6 min (60 atoms, 18 k-points, 7 steps) on 16 vCPUs (AMD EPYC), summing to 9.5 min.", "r²SCAN single point, 8 runs: from 17 s (24 atoms, 100 k-points, cell with vacuum) to 92 s (60 atoms, 32 k-points, cell with vacuum) on 16 vCPUs (AMD EPYC), summing to 7.7 min.", "r²SCAN single point, 4 runs: from 14 s (6 atoms, 1,800 k-points) to 4.6 min (12 atoms, 928 k-points) on 4 vCPUs, summing to 6.1 min.", "Together these used 7.0 vCPU-hours.", "These runs were for 6 cuts of its faces together."]}}